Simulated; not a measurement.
{"formula": "ZnIn2SnO6", "space_group": "R3", "property": "Bader charges", "method": {"name": "r²SCAN, with Bader's analysis of the density", "program": "our DFT code", "known_error": "In our tests on over 100 crystals, our DFT code's and VASP's mean charges of an element differed by 0.01 e in the median, and by about 0.3 e at most, in perchlorates, where our DFT code's match a calculation with all the electrons."}, "notes": ["A Bader charge is not an oxidation state: in a salt it's usually smaller, and in an alloy it also counts how the atoms share the space.", "Our own script averages the atoms' charges, and gives any maximum of the density on a bond between two like atoms of a non-metal or metalloid to those atoms.", "The values leave out spin–orbit coupling.", "The remaining notes are on the crystal's structure and ground state.", "The gap of an oxide of Zn, Cd, In or tetravalent Sn in r²SCAN is often half the real one."], "structure": {"cell": {"a": 5.398, "c": 14.326}, "sites": [["Zn", "3a", 0, 0, 0], ["In", "3a", 0, 0, 0.2199], ["In", "3a", 0, 0, 0.7235], ["Sn", "3a", 0, 0, 0.5121], ["O", "9b", 0.012, 0.7118, 0.6112], ["O", "9b", 0.0198, 0.3137, 0.1135]], "relaxed_in": "r²SCAN", "starting_structure": "a calculated one from the Alexandria database"}, "values": {"mean_charges_e": {"Zn": 1.37, "In": 1.97, "Sn": 2.52, "O": -1.3}, "mean_basin_volumes_Å3": {"Zn": 9.5, "In": 11.9, "Sn": 10.2, "O": 12.8}}, "ground_state": {"method": "r²SCAN", "program": "our DFT code", "energy_above_hull_meV_per_atom": 40, "magnetic_order": "none"}, "run_times": {"this_property": ["Our DFT code, r²SCAN single point with Bader charges (10 atoms, 7×7×7 k-mesh): 16 s on 4 vCPUs (AMD EPYC)."]}}